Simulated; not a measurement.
{"formula": "Cu2Au12Zn5", "space_group": "C2/m", "property": "plasma frequency and Fermi velocity", "method": {"name": "r²SCAN", "program": "The DFT code and BoltzTraP2 26.3.1", "known_error": "In our tests on 28 metals, its plasma frequencies missed the measured ones by 13% in the median and were mostly too high, most of all in the magnets Fe and FeSn, at 1.7 and 2.6 times the measured."}, "notes": ["BoltzTraP2 interpolated the bands from 11381 irreducible k-points. The sums over the Fermi surface are at 300 K, without spin–orbit coupling. The plasma frequency is Drude's, unscreened. All electrons are taken to have one mean free path λ, which isn't calculated. Correlations that make electrons heavier are left out."], "structure": {"cell": {"a": 12.964, "b": 7.304, "c": 6.74, "beta": 98.6}, "sites": [["Cu", "4g", 0, 0.1968, 0], ["Au", "4i", 0.1328, 0, 0.8459], ["Au", "4i", 0.4589, 0, 0.7854], ["Au", "8j", 0.1077, 0.3005, 0.5811], ["Au", "8j", 0.187, 0.2004, 0.2046], ["Zn", "2c", 0, 0, 0.5], ["Zn", "4i", 0.2424, 0, 0.5531], ["Zn", "4i", 0.336, 0, 0.0636]], "relaxed_in": "r²SCAN", "starting_structure": "a calculated one from the Alexandria database"}, "values": {"plasma_frequency_eV": 5.58, "rms_fermi_velocity_1e5_m_per_s": 8.32, "resistivity_times_mean_free_path_1e-16_ohm_m2": 14.2, "lowest_plasma_frequency_eV": 5.08, "highest_plasma_frequency_eV": 5.96, "resistivity_times_mean_free_path_along_best_axis_1e-16_ohm_m2": 13.0, "resistivity_times_mean_free_path_along_worst_axis_1e-16_ohm_m2": 16.8}, "ground_state": {"method": "r²SCAN", "program": "dft", "energy_above_hull_meV_per_atom": 47, "magnetic_order": "none"}, "notes_on_the_results": {"notes": ["The plasma frequency is 5.96 eV along b, 5.66 at 26° from the normal to the ab plane and 5.08 along [10−1], with a root mean square of 5.58. On their own k-mesh, these sums have 0.29 states per eV and atom at the Fermi level.", "The resistivity times λ is 13.0 × 10⁻¹⁶ Ω m² at 21° from [101], 13.4 along b and 16.8 at 15° from [10−1], with a harmonic mean of 14.2."]}, "run_times": {"this_property": ["r²SCAN single point with band energies, 37 runs (19 atoms, 160 k-points): from 31 s (bands at 78 k-points) to 4.3 min (bands at 599 k-points) on 16 vCPUs, summing to 72 min.", "BoltzTraP2, band interpolation and Boltzmann transport, 4 runs (19 atoms): from 6 s (8 bands, 186 irreducible k-points) to 11 s (8 bands, 1,414 irreducible k-points) on 4 vCPUs (AMD EPYC), summing to 31 s.", "BoltzTraP2, band interpolation and Boltzmann transport, 2 runs (19 atoms, 8 bands): 44 s (4,108 irreducible k-points) and 5.9 min (11,381 irreducible k-points) on 32 vCPUs (AMD EPYC).", "Together these used 23 vCPU-hours."]}}